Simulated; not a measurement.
{"step": "Ta(N(CH3)2)4(NH)* → Ta(N(CH3)2)4* + NH*", "face": "ε-TaN(10-11)", "about": "Part of a network of reactions for the thermal atomic layer deposition of TaN on itself. The slab was cut from the crystal at rev-vdW-DF2's lattice (a = 5.210, c = 2.913 Å), and is 9.2 Å thick, with its lowest 58% of atoms held and N outermost. In rev-vdW-DF2 it had the lowest surface energy of 12 endings with the film's own formula, of 4 low-index faces that aren't polar, each in its smallest cell. In rev-vdW-DF2's tests of this slab with Cl, CO and an adatom, a finer k-mesh than the energies' moved an energy of adsorption by up to 0.02 eV (0.7%), a wider cell (where the site was the same) by 0.006 eV (0.3%), and more held layers by 0.03 eV (1.1%), where the percentages are of those energies' mean size. Vibrations are taken on a rigid slab, so by the reduced mass the stretch of a bond to one of its N, other than H's, can be a quarter or more too low. The film is taken to be this form of the crystal, though it may grow in another, or be amorphous.", "method": "Plane-wave PAW DFT in our DFT code. rev-vdW-DF2 made the structures and vibrations, from starts that learned potentials proposed, and r²SCAN+rVV10, optB88-vdW and RPBE are single points on those structures. optB88-vdW is close kin to rev-vdW-DF2, so their agreement shows little, and RPBE has no dispersion, so it binds large fragments too weakly. A star marks what is adsorbed. Each fragment is alone in its cell on a clean face, where a film that grows is crowded and rough. Energies are electronic, with no zero-point energy unless they say so. The slab is Ta84N84, with its lowest 98 atoms held, in a cell of 1.96 nm² by 27.5 Å, with a dipole correction. Its k-mesh is 2×2 shifted for structures and 2×2 shifted for energies, which are extrapolated from a Gaussian smearing of 0.2 eV. Each energy had a search for lower electronic states. rev-vdW-DF2's also tested for a magnet, and the other methods have spin only where it found one. Wavenumbers are with the slab held still, so by the reduced mass the stretch of a bond to one of its atoms is too low, by up to about half where that atom is much the lighter. Reactants and products are each at their lowest found, and apart, from runs that aren't among those timed here. Atoms count as bonded within 1.22 times the sum of their covalent radii plus 0.1 Å, and hollows of different stacking aren't told apart.", "search": "The learned potential PET-MAD began 18 scans and 40 guesses with the bonds half made, and refined the lowest, which it also tried at 24 other places. Another learned potential climbed from 32 copies of the lowest tops. DFT tried 4 of the lowest paths, and a lower one may exist. Moves between sites and conformers are taken to be faster than the step. One calculator jumped between all these structures, which is the likely cause of any warning on its trajectory's energy.", "known_errors": ["Against 15 barriers of small molecules on Ru, Rh, Ir and NiAl, derived from measurements (three are those of functionals that match molecular beams, one of them RPBE), the mean absolute error was 0.41 eV (46% of the mean size) in rev-vdW-DF2, 0.50 (55%) in r²SCAN+rVV10, 0.35 (39%) in optB88-vdW and 0.16 (18%) in RPBE. On average rev-vdW-DF2 put the 7 from the gas 0.56 eV (77%) too low, the 5 splittings on the surface 0.29 eV (31%) too low and the 3 recombinations 0.28 eV (22%) too high. In rev-vdW-DF2, 29 differences between them of over 0.2 eV (0.87 on average) were 58% off, and 86% had the right sign. So rev-vdW-DF2 missed our pass mark (0.2 eV and 25%, with differences under 50% off and 85% right in sign). RPBE met it. Trends between faces are barely tested. No measured case had a halogen, a precursor or a large ligand, or was on Mo or a silicide.", "In all 26 whole reactions that were checked against tabulated enthalpies (of metal halides, carbonyls and RuO₄), all four methods put the way from the gaseous precursor to the film too far uphill, by a mean 1.6 to 1.9 eV a molecule (47% to 57% of the mean size). Their spread doesn't show this error, and how it's shared among the steps is unknown.", "A random 162 steps were searched again on PET-MAD alone, about three times as hard and from another seed. In rev-vdW-DF2 its top was over 0.1 eV lower (about 14% of a typical barrier) in 24, and that much higher in 11. Only 10 of the lower ones were converged saddles that lead to the products, and those were at most 0.5 eV lower.", "As a test of the program alone, VASP made r²SCAN+rVV10 single points on the same structures for 1099 steps of smaller fragments without spin. Its barriers differed from our DFT code's by a mean 0.004 eV (0.6% of their mean size), and by at most 0.03."], "outcome": "In DFT a rough band between a minimum of the reactants and one of the products showed no saddle above both, so the top is the highest minimum on it.", "top_above_the_reactants_eV": {"rev-vdW-DF2": 0.47, "r²SCAN+rVV10": 0.52, "optB88-vdW": 0.44, "RPBE": 0.4, "range": "0.12 eV, 26% of their mean size (0.08 eV without RPBE)"}, "reaction_energy_eV": {"rev-vdW-DF2": -0.43, "r²SCAN+rVV10": -0.37, "optB88-vdW": -0.52, "RPBE": -0.64, "range": "0.27 eV, 55% of their mean size (0.15 eV without RPBE)", "signs": "agree"}, "rates": {"about": "By transition-state theory, at kT/h over the highest in free energy of the top and the two sides, with no tunnelling, diffusion or count of equivalent paths. Where two fragments meet, a constant is per site, and is to be multiplied by both coverages. The adsorbate's atoms vibrate harmonically on a rigid slab, with imaginary modes and those under 50 cm⁻¹ raised to that, which understates the entropy of what is loosely bound.", "°C": [200, 300, 400], "forward": {"rev-vdW-DF2_zero_point_change_to_the_top_eV": 0.02, "rev-vdW-DF2_prefactor_over_the_top_at_300_°C_per_s": "9.6e+12", "log10_rate_constant_per_s": {"rev-vdW-DF2": [7.8, 8.8, 9.4], "r²SCAN+rVV10": [7.2, 8.2, 9.0], "optB88-vdW": [8.1, 9.0, 9.7], "RPBE": [8.5, 9.3, 9.9], "range": [1.3, 1.1, 0.9], "range_without_RPBE": [0.9, 0.8, 0.7]}}, "backward": {"rev-vdW-DF2_zero_point_change_to_the_top_eV": -0.08, "rev-vdW-DF2_prefactor_over_the_top_at_300_°C_per_s": "3.0e+13", "log10_rate_constant_per_s": {"rev-vdW-DF2": [4.6, 6.3, 7.4], "r²SCAN+rVV10": [4.6, 6.2, 7.4], "optB88-vdW": [4.0, 5.8, 7.0], "RPBE": [3.1, 5.0, 6.4], "range": [1.5, 1.3, 1.0], "range_without_RPBE": [0.6, 0.5, 0.4]}}}, "in_rev-vdW-DF2": {"apart": {"Ta(N(CH3)2)4(NH)*": "Ta to 1 N and 2 Ta; N to 1 Ta (×2); N to 2 Ta", "Ta(N(CH3)2)4*": "Ta to 1 N and 4 Ta; N to 1 Ta (×2)", "NH*": "N to 3 Ta"}, "along_the_path": {"before": {"eV_against_the_top_on_the_structures_mesh": -0.44, "parting_Ta1–N38_Å": 2.17, "bonded": "Ta to 1 N and 2 Ta; N to 1 Ta (×2); H to 1 Ta; N to 2 Ta"}, "top": {"eV_against_the_top_on_the_structures_mesh": 0.0, "parting_Ta1–N38_Å": 3.4, "bonded": "Ta to 1 N and 2 Ta; N to 1 Ta (×2); C to 1 Ta; H to 1 Ta; N to 3 Ta"}, "after": {"eV_against_the_top_on_the_structures_mesh": 0.0, "parting_Ta1–N38_Å": 3.4, "bonded": "Ta to 1 N and 2 Ta; N to 1 Ta (×2); C to 1 Ta; H to 1 Ta; N to 3 Ta"}}, "at_the_top": {"bonds_to_the_slab_Å": {"Ta1–N(s)": [1.97], "Ta1–Ta(s)": [3.12, 3.37], "N6–Ta(s)": [2.37], "N33–Ta(s)": [2.37], "C34–Ta(s)": [2.72], "H36–Ta(s)": [2.15], "N38–Ta(s)": [2.09, 2.15, 2.55]}, "own_bonds_Å": {"Ta1–N6": 2.19, "C2–N6": 1.48, "N6–C7": 1.48, "Ta1–N15": 1.99, "C11–N15": 1.45, "N15–C16": 1.46, "Ta1–N24": 1.98, "C20–N24": 1.46, "N24–C25": 1.46, "Ta1–N33": 2.26, "C29–N33": 1.47, "N33–C34": 1.47, "C34–H36": 1.16}, "bader_charge_e": -0.77, "bader_charges_e": {"Ta1": 2.42, "C2": 0.27, "N6": -1.18, "C7": 0.31, "C11": 0.32, "N15": -1.13, "C16": 0.32, "C20": 0.33, "N24": -1.15, "C25": 0.3, "C29": 0.29, "N33": -1.16, "C34": 0.21, "N38": -1.4}, "work_function_eV": {"clean": 4.27, "with_it": 2.98}, "d_band_centre_of_the_bonded_atoms_when_clean_eV": 0.92, "largest_move_of_a_slab_atom_Å": 0.25, "wavenumbers_cm-1": "47 61 71 76 82 108 114 123 140 142 164 175 179 182 198 208 215 224 234 239 247 261 270 272 287 290 299 307 316 328 335 365 386 399 422 435 441 512 533 546 551 592 769 820 897 900 920 940 1007 1018 1033 1039 1043 1057 1060 1064 1088 1089 1109 1112 1115 1118 1122 1124 1195 1207 1234 1235 1306 1376 1381 1387 1390 1397 1405 1410 1412 1415 1419 1423 1429 1433 1436 1438 1442 1446 1448 1458 1461 1462 1467 1539 2315 2850 2857 2860 2870 2877 2890 2892 2893 2895 2907 2912 2926 2929 2931 2933 2941 2957 2966 2978 2985 3028 3039 3064 3429", "structure_Å": "Ta1 0.00 0.00 2.07; C2 -2.89 -0.99 2.10; H3 -3.06 -0.87 3.18; H4 -3.67 -1.69 1.73; H5 -3.03 -0.02 1.60; N6 -1.54 -1.53 1.84; C7 -1.52 -2.84 2.53; H8 -2.20 -3.55 2.03; H9 -1.86 -2.72 3.58; H10 -0.52 -3.28 2.55; C11 2.45 -1.92 2.81; H12 3.26 -1.60 3.49; H13 2.31 -3.01 2.97; H14 2.78 -1.79 1.78; N15 1.22 -1.20 3.09; C16 0.74 -1.50 4.44; H17 0.65 -2.59 4.58; H18 -0.25 -1.07 4.63; H19 1.44 -1.12 5.21; C20 -0.46 1.61 4.62; H21 -0.21 2.69 4.71; H22 0.43 1.04 4.91; H23 -1.26 1.40 5.35; N24 -0.88 1.31 3.26; C25 -1.92 2.23 2.82; H26 -2.82 2.13 3.46; H27 -2.21 2.05 1.77; H28 -1.57 3.28 2.89; C29 3.12 1.07 2.12; H30 3.79 1.91 1.88; H31 3.05 0.99 3.23; H32 3.60 0.13 1.77; N33 1.80 1.25 1.51; C34 1.42 2.65 1.72; H35 0.39 2.85 1.36; H36 2.22 3.30 1.21; H37 1.46 2.95 2.78; N38 0.58 -2.91 0.39; H39 0.92 -2.98 1.35; Ta(s) 1.62 0.71 -0.80; Ta(s) -0.87 -1.66 -0.43; N(s) -0.27 0.32 0.14; Ta(s) 1.32 4.13 -0.55; Ta(s) 1.96 -2.57 -1.22; Ta(s) -0.48 -4.89 -0.81"}}, "notes": ["Whatever has over nine atoms other than H is in a wider cell than the rest. Each energy is taken against its own cell's clean slab.", "Another path has a saddle in rev-vdW-DF2, at +0.62 eV from this top."], "run_times": ["a search for a fragment's poses with the learned potential PET-MAD (207 atoms): 2,710 s on 16 vCPUs (AMD EPYC).", "a search for a step's saddles with the learned potential PET-MAD (207 atoms): 2,356 s on 16 vCPUs (Intel Xeon).", "rev-vdW-DF2 search for a saddle and its ends in our DFT code, with the learned potential PET-MAD choosing the steps, 2 runs (207 atoms): 1,305 to 16,732 s each on 16 vCPUs (Intel Xeon).", "rev-vdW-DF2 relaxation of a slab in our DFT code (168 atoms): 202 s on 16 vCPUs (Intel Xeon).", "a run of our DFT code that needed more memory, 2 runs (168 to 207 atoms): 312 to 454 s each on 16 vCPUs (AMD EPYC).", "rev-vdW-DF2 single point on a slab in our DFT code, with a search for lower electronic states, 2 runs (168 to 207 atoms): 524 to 890 s each on 32 vCPUs (AMD EPYC).", "r²SCAN+rVV10 single point on a slab in our DFT code, with a search for lower electronic states, 2 runs (168 to 207 atoms): 680 to 1,000 s each on 16 vCPUs (AMD EPYC, Intel Xeon).", "optB88-vdW single point on a slab in our DFT code, with a search for lower electronic states, 2 runs (168 to 207 atoms): 242 to 496 s each on 16 vCPUs (AMD EPYC, Intel Xeon).", "RPBE single point on a slab in our DFT code, with a search for lower electronic states, 2 runs (168 to 207 atoms): 329 to 431 s each on 16 vCPUs (Intel Xeon).", "rev-vdW-DF2 single point on a slab in our DFT code, with a search for lower electronic states (168 atoms): 192 s on 16 vCPUs (AMD EPYC).", "searches for saddles and their ends with a learned potential, and not DFT (207 atoms): 35 s on one shared H100.", "rev-vdW-DF2 force constants of an adsorbate by finite differences in our DFT code, 7 runs (207 atoms): 3,402 to 5,522 s each on 16 vCPUs (AMD EPYC, Intel Xeon)."]}